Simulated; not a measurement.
{"formula": "Sr3TiIrO7", "space_group": "I4mm", "property": "magnetic moments under pressure", "method": {"name": "r²SCAN, from cells of slightly less and more volume with the shape and atoms relaxed, at 0 K", "program": "dft", "known_error": "In our tests of r²SCAN on three strongly magnetic metals, the net moment's fall with pressure was within 12% of the measured one in two of them, but three times too small in YFe₂, and in 29 crystals whose d ln m/d ln V was 1 or more, another meta-GGA found no magnetic order in half, and typically differed by a factor of two in the rest."}, "notes": ["The values leave out spin–orbit coupling.", "The remaining notes are on the crystal's structure and ground state.", "Without a U, r²SCAN can turn an insulating oxide or halide with moments into a metal.", "The magnetic orders were compared without spin–orbit coupling, which is strong on Ir, and can change which is lowest.", "r²SCAN can give a metal moments that are too large, or that the real one lacks, and can choose the wrong order."], "caution": "The crystal's structure or ground state is in some doubt; see the notes after the results.", "values": {"log_moment_slope_with_log_volume": 1.06, "hydrostatic_bulk_modulus_GPa": 158}, "structure": {"cell": {"a": 3.918, "c": 20.424}, "sites": [["Sr", "2a", 0, 0, 0], ["Sr", "2a", 0, 0, 0.1823], ["Sr", "2a", 0, 0, 0.3693], ["Ti", "2a", 0, 0, 0.5859], ["Ir", "2a", 0, 0, 0.7816], ["O", "2a", 0, 0, 0.4907], ["O", "2a", 0, 0, 0.6822], ["O", "2a", 0, 0, 0.8812], ["O", "4b", 0, 0.5, 0.0871], ["O", "4b", 0, 0.5, 0.2792]], "relaxed_in": "r²SCAN", "starting_structure": "a calculated one, made by putting other elements into a structure from the Materials Project or the Crystallography Open Database and relaxing it with the learned potential PET-OMat"}, "ground_state": {"method": "r²SCAN", "program": "dft", "energy_above_hull_meV_per_atom": 22, "magnetic_order": "ferromagnetic", "kind_of_order_is_decided_in_this_method": false}, "notes_on_the_results": {"notes": ["With 2% less and more volume (steps of 0.02 in ln V), and the shape and atoms relaxed, in the same magnetic order, the pressure changes by +3.31 and −2.99 GPa, which is a bulk modulus of 158 GPa. Each 1% of volume changes a by 0.32% and c by 0.37%.", "The integral of the spin density's size, which is 0.09 μB per atom, changes by −2.00% when squeezed and by +2.25% when stretched, so d ln m/d ln V is 1.06. The net moment changes by −0.018 and +0.021 μB per formula unit.", "The remaining notes are on the crystal's structure and ground state.", "The magnetic order is undecided, since the lowest states are too close to rank with confidence.", "The Ir ions lie on a symmetry axis and, by a rough count from the net moment, may have their d level partly filled. Uniform strains that split it led to no clearly lower state, but no run started from a Jahn–Teller distortion that alternates from ion to ion. So r²SCAN could have missed a gap that needs such a distortion, or an order of the orbitals or charges.", "Spin–orbit coupling takes the ground state's largest spin moment from 0.46 to 0.25 μB."]}, "run_times": {"this_property": ["r²SCAN relaxation in a fixed cell, 5 runs (12 atoms, 675 k-points, spin-polarised): from 28 s (3 steps) to 48 s (7 steps) on 16 vCPUs (AMD EPYC), summing to 3.1 min."]}}